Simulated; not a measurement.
{"formula": "K2SO4", "space_group": "Pnma", "property": "the elastic constants, and the bulk, shear and Young's moduli", "method": {"name": "small strains, starting from the crystal as relaxed in SCAN", "program": "VASP 6.6.1", "run_in": "SCAN", "as_run": ["VASP strained the relaxed crystal, in SCAN."], "in_general": "The cell is strained slightly along each independent direction, its atoms are relaxed, and the elastic constants are read from the stresses, in the ground state's own method and magnetic order. The moduli are Hill's means for a dense polycrystal at 0 K. They say how a perfect crystal gives at first, and nothing of when it yields or breaks. Our DFT code, VASP or ABINIT gives the forces and stresses, and our own scripts fit the constants to them. Outside our DFT code they also relax the atoms, and they correct VASP's stress for its cutoff."}, "notes": ["VASP strained the relaxed crystal, in SCAN."], "caution": "Some of these results are doubtful; see the notes after them.", "structure": {"cell": {"a": 7.423, "b": 5.702, "c": 9.978}, "sites": [["K", "4c", 0.0142, 0.25, 0.2011], ["K", "4c", 0.3286, 0.25, 0.9091], ["S", "4c", 0.2654, 0.25, 0.5801], ["O", "4c", 0.2038, 0.25, 0.4386], ["O", "4c", 0.4636, 0.25, 0.5868], ["O", "8d", 0.1935, 0.0382, 0.6475]], "relaxed_in": "SCAN", "starting_structure": "a measured one from the Crystallography Open Database"}, "values": {"bulk_modulus_in_GPa": null, "shear_modulus_in_GPa": null, "Young's_modulus_in_GPa": null}, "notes_on_the_results": {"notes": ["Stiffness: no reliable result. Two cells with opposite strains lie on average 0.09 meV per atom lower than they would if their stress were linear in the strain, so the stresses give no reliable elastic constants. That happens where the atoms are about to shift off their places, and any strain of that kind tips them.", "A linear fit to the stresses all the same gives, in GPa, C₁₁ = 77.8, C₁₂ = 20.2, C₁₃ = 23.0, C₂₂ = 66.1, C₂₃ = 21.5, C₃₃ = 70.7, C₄₄ = 10.5, C₅₅ = 24.4, C₆₆ = 22.7 (atoms relaxed under strains of about 1%, x along a and y in the plane of a and b). Hill's mean of those gives a bulk modulus of 38.1 GPa and a shear modulus of 20.4 GPa. These numbers may be far off, and don't count as results."]}, "run_times": {"this_calculation": ["The learned potential PET-OMat, finite-difference Hessian to precondition DFT's relaxation, 7 runs (28 atoms): 11 to 24 s each on 4 vCPUs, summing to 2.2 min.", "VASP, SCAN relaxation in a fixed cell for the elastic constants, 7 runs (28 atoms, 54 k-points): from 13 min (6 steps) to 91 min (25 steps) on 16 vCPUs, summing to 6.7 h.", "Together these used 107 vCPU-hours."]}}